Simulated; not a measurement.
{"material": "amorphous SiO₂/largely crystalline HfO₂ with an oxide layer of Mg, at 10.9×10¹⁴ cations/cm²", "family": "thinner and thicker dipole layers between amorphous silica and largely crystalline hafnia", "design": {"dopant": "Mg", "codopant": null, "share": 50, "cations": 12}, "added_cations_1e14_per_cm2": {"Mg": 10.88}, "method": "Learned potentials made this structure. NEP89 quenched the two films, and PET-MAD relaxed them, and then, with every mass set to 25 u, melted the middle of the stack at 5000 K, held it at 3200 K for 4.5 ps, cooled it to 1400 K in 9 ps and then to 100 K, and relaxed it. r²SCAN at 500 eV (PAW, Γ point, dipole correction) then relaxed it for up to 12 steps, towards 0.12 eV/Å. Atoms tagged 0 stayed where the potentials put them, and those tagged 2 moved as one body. The undoped stacks' and crystalline oxides' values were calculated beforehand in the DFT code, with the same PAW files. A threshold shift is the vacuum step of a blank, which is the same stack with a layer of HfO₂, less this stack's. The blank's layer has as many cations as this one. What HSE06 adds to the blank is taken from a blank with eight. No cell was tested for whether bonds still join the silica to the hafnia.", "check_against_measurements": "At this dose the method failed its check. With La, Al and Y, mean shifts from the blank were 0.37 V off, where predicting no shift gives 0.29, though the three came out in the measured order. From the stack with no layer, which wasn't the check's zero, they were 0.20 V off. The measured values were interpolated or scaled from other doses, and the other elements and quantities are unchecked at this one. Measured with Mg alone, in other stacks: −0.2 V (Ritzenthaler et al., ICICDT 2015) and −0.5 V (Sato et al., VLSI Symposium 2008), both at unknown doses.", "limits": "There is no silicon channel, gate metal or fixed charge, and the layer was put at the interface by hand. The potentials have no explicit long-range electrostatics. PET-MAD's energies favour large dipoles more than r²SCAN's do, so it probably exaggerates differences between layers. The slab's free faces can set its gap. The melt's height is fixed by an assumed volume for each oxide, which the added thickness mostly repeats.", "note": "This is one small glass. Its step scatters from glass to glass by 0.6 to 1.2 V, depending on the layer, so only the mean of many is a prediction. A state's shares are as the DFT code divides it among the atoms, and another division would give other shares.", "zero_of_the_shifts": "The blank only adds HfO₂ to HfO₂, which should shift nothing, yet its vacuum step lies 0.41 ± 0.05 V from that of the stack with no layer, for an unknown cause. So the zero of these shifts is unsure by about that much, and those from the blank were mostly more negative than the measured ones.", "threshold_shift_of_all_cells_V": {"mean": -0.498, "standard_error": 0.091, "cells": 128, "mean_from_the_stack_with_no_layer": -0.088}, "r2SCAN": {"vacuum_step_hafnia_less_silica_eV": -0.934, "slab_gap_eV": 3.477, "highest_filled_state_shares": {"O": 0.94, "Si": 0.04, "Hf": 0.0, "Mg": 0.01}, "lowest_empty_state_shares": {"O": 0.39, "Si": 0.01, "Hf": 0.59, "Mg": 0.02}, "threshold_shift_V": -1.012, "largest_force_left_eV_per_angstrom": 0.082, "dopants": {"Mg": {"effective_coordination_number": 4.28, "oxygen_bond_angstrom": 2.006, "share_of_its_oxygens_on_Si": 0.49, "share_of_its_oxygens_on_Hf": 0.6}}, "Si_O_Si_bridges": 40, "oxygens_on_one_Si": 16, "O_O_bonds": 0}, "structure_from_the_learned_potentials": {"cell_angstrom": [10.5, 10.5, 29.0], "elements": "O O O O O Si O Si O O O O Si O Si O Si O Si O O O O Si O Si Si Si O Si O O O Si O Si Si O Si Si O O Si O O Si O Si O O O O O O O Si Si O O O O Si O O O O O O Si O O Si O O O O Hf O Hf Hf Hf Hf O O O O O O O Hf O O O O O O Hf O Hf Hf O O O O O O Hf O O O O Hf O Hf O O O Hf O Hf O O O O Hf O O O O O Hf Hf Hf O O Hf Hf O O Hf O Hf Hf Hf Mg Mg O Mg Mg O O O Mg Mg O Mg Mg O O O O Mg O O Mg Mg Mg O", "tags": "111010001010100110011111111010010001111111010010001100111010000001000010112111222221212221211121221211112122112121212222221122122212111112112112111111111111111111111111", "positions_angstrom": [[3.268, 2.265, 10.035], [2.368, 7.84, 10.173], [7.592, 6.732, 9.898], [7.817, 4.798, 8.143], [1.235, 7.496, 12.716], [1.522, 1.25, 6.392], [5.402, 3.393, 7.886], [4.64, 0.647, 6.523], [2.94, 9.027, 15.773], [2.52, 8.545, 5.572], [4.348, 4.885, 9.861], [1.077, 5.396, 6.872], [4.111, 0.882, 9.504], [9.558, 6.74, 8.104], [8.636, 4.002, 6.986], [9.524, 0.773, 9.111], [2.643, 7.811, 11.817], [3.071, 0.876, 6.278], [10.462, 2.067, 8.745], [3.205, 9.284, 12.219], [0.411, 7.428, 15.437], [7.187, 8.048, 12.198], [5.175, 0.774, 10.753], [0.009, 7.448, 13.78], [9.764, 3.63, 12.413], [9.964, 10.32, 13.36], [4.224, 8.186, 15.266], [1.106, 8.886, 6.289], [5.571, 8.555, 10.342], [4.436, 5.568, 5.891], [0.708, 10.421, 5.829], [0.247, 2.69, 10.169], [4.964, 9.688, 5.889], [10.241, 6.297, 6.684], [1.336, 2.779, 5.786], [6.319, 1.799, 11.223], [5.302, 4.419, 11.092], [7.842, 1.252, 10.972], [2.735, 3.172, 11.345], [8.902, 0.107, 10.42], [3.84, 6.857, 12.332], [9.622, 5.087, 10.173], [2.011, 4.146, 6.419], [9.91, 0.042, 11.73], [1.316, 8.785, 7.916], [4.153, 4.334, 8.37], [1.634, 4.411, 11.175], [5.995, 3.208, 6.361], [0.04, 7.7, 5.906], [4.352, 5.691, 7.511], [9.588, 8.794, 13.747], [8.994, 0.904, 14.051], [7.597, 3.036, 6.256], [9.241, 5.176, 6.017], [2.979, 10.253, 9.447], [0.028, 4.051, 11.022], [7.074, 8.15, 10.573], [9.753, 3.099, 7.727], [8.215, 9.234, 10.055], [5.626, 4.54, 5.496], [3.855, 8.33, 7.811], [4.02, 8.399, 6.181], [4.667, 7.1, 5.445], [5.421, 1.825, 5.757], [1.115, 1.322, 7.937], [5.255, 9.014, 14.382], [2.792, 3.655, 7.772], [5.012, 0.698, 8.107], [2.661, 8.774, 8.833], [3.067, 4.83, 5.377], [4.092, 3.798, 12.053], [8.626, 5.834, 9.072], [5.714, 0.98, 19.986], [5.728, 5.512, 19.911], [2.26, 1.995, 23.622], [6.147, 5.286, 12.101], [3.872, 1.331, 19.102], [10.303, 8.591, 18.728], [7.51, 8.392, 23.195], [2.258, 5.806, 22.1], [0.509, 8.394, 23.198], [0.51, 3.142, 23.197], [7.51, 6.919, 21.807], [2.32, 0.236, 17.734], [0.509, 9.644, 21.613], [0.222, 2.219, 18.46], [0.51, 1.671, 21.807], [5.761, 7.247, 23.621], [0.51, 4.394, 21.615], [0.357, 3.479, 16.906], [9.257, 9.686, 23.568], [2.682, 3.01, 19.634], [5.124, 8.042, 16.715], [3.429, 1.073, 14.553], [9.258, 1.995, 23.621], [1.608, 2.281, 15.998], [4.01, 8.392, 23.198], [7.508, 1.67, 21.807], [7.557, 1.468, 19.361], [5.759, 5.806, 22.099], [6.208, 3.214, 10.465], [1.282, 4.675, 15.208], [4.406, 3.802, 14.814], [0.6, 5.346, 17.749], [2.259, 7.246, 23.623], [6.417, 1.316, 15.477], [5.758, 0.557, 22.097], [9.259, 7.245, 23.623], [6.406, 5.19, 17.354], [2.037, 7.537, 17.907], [4.007, 4.392, 21.616], [0.488, 0.14, 18.842], [7.509, 9.643, 21.611], [2.122, 6.182, 16.385], [4.007, 9.642, 21.614], [3.438, 5.134, 17.461], [2.257, 9.687, 23.571], [2.259, 0.557, 22.098], [0.51, 6.92, 21.808], [9.259, 0.558, 22.096], [5.759, 1.996, 23.622], [5.759, 4.438, 23.573], [7.757, 8.79, 16.157], [9.352, 5.861, 19.931], [7.509, 3.142, 23.198], [4.01, 1.67, 21.808], [6.537, 6.153, 14.598], [4.009, 6.919, 21.811], [7.507, 4.393, 21.614], [2.256, 4.437, 23.574], [7.557, 5.218, 19.094], [9.26, 5.806, 22.098], [9.63, 8.4, 16.794], [4.779, 2.97, 18.315], [7.948, 3.328, 18.918], [6.797, 6.845, 16.345], [3.88, 4.58, 19.4], [9.259, 4.436, 23.571], [2.105, 0.522, 20.03], [1.933, 0.335, 15.725], [5.76, 9.688, 23.57], [0.617, 6.707, 19.278], [6.206, 10.172, 16.453], [4.009, 3.142, 23.199], [7.571, 6.354, 12.942], [0.845, 2.971, 20.192], [4.779, 10.434, 17.79], [2.585, 0.43, 12.842], [2.59, 3.085, 14.467], [9.282, 0.644, 19.953], [2.252, 5.789, 19.993], [0.975, 0.019, 13.907], [3.375, 8.998, 17.758], [5.156, 2.056, 14.248], [9.497, 6.204, 13.57], [8.462, 2.165, 12.688], [8.365, 1.575, 15.822], [8.494, 6.731, 17.52], [3.642, 6.685, 15.037], [7.667, 0.616, 17.575], [9.321, 3.31, 15.704], [10.073, 4.457, 14.184], [2.149, 2.286, 12.548], [10.466, 10.264, 16.723], [5.156, 8.541, 12.298], [4.717, 5.498, 13.632], [4.938, 4.047, 16.661], [6.436, 2.082, 12.798]]}, "structure_after_r2SCAN": {"cell_angstrom": [10.5, 10.5, 29.0], "elements": "O O O O O Si O Si O O O O Si O Si O Si O Si O O O O Si O Si Si Si O Si O O O Si O Si Si O Si Si O O Si O O Si O Si O O O O O O O Si Si O O O O Si O O O O O O Si O O Si O O O O Hf O Hf Hf Hf Hf O O O O O O O Hf O O O O O O Hf O Hf Hf O O O O O O Hf O O O O Hf O Hf O O O Hf O Hf O O O O Hf O O O O O Hf Hf Hf O O Hf Hf O O Hf O Hf Hf Hf Mg Mg O Mg Mg O O O Mg Mg O Mg Mg O O O O Mg O O Mg Mg Mg O", "tags": "111010001010100110011111111010010001111111010010001100111010000001000010112111222221212221211121221211112122112121212222221122122212111112112112111111111111111111111111", "positions_angstrom": [[3.291, 2.273, 9.979], [2.4, 7.8, 10.132], [7.577, 6.702, 9.884], [7.817, 4.798, 8.143], [1.326, 7.385, 12.627], [1.522, 1.25, 6.392], [5.402, 3.393, 7.886], [4.64, 0.647, 6.523], [3.078, 8.892, 15.647], [2.52, 8.545, 5.572], [4.38, 4.882, 9.85], [1.077, 5.396, 6.872], [4.117, 0.874, 9.496], [9.558, 6.74, 8.104], [8.636, 4.002, 6.986], [9.508, 0.781, 9.061], [2.731, 7.723, 11.76], [3.071, 0.876, 6.278], [10.462, 2.067, 8.745], [3.283, 9.189, 12.184], [0.554, 7.293, 15.312], [7.23, 8.03, 12.125], [5.148, 0.76, 10.777], [0.109, 7.355, 13.686], [9.794, 3.584, 12.374], [10.057, 10.231, 13.255], [4.37, 8.054, 15.165], [1.106, 8.886, 6.289], [5.614, 8.594, 10.272], [4.436, 5.568, 5.891], [0.708, 10.421, 5.829], [0.264, 2.674, 10.163], [4.964, 9.688, 5.889], [10.241, 6.297, 6.684], [1.336, 2.779, 5.786], [6.351, 1.75, 11.183], [5.351, 4.365, 11.039], [7.853, 1.151, 10.942], [2.762, 3.159, 11.302], [8.934, 0.052, 10.353], [3.942, 6.771, 12.236], [9.631, 5.081, 10.165], [2.011, 4.146, 6.419], [9.975, -0.049, 11.625], [1.316, 8.785, 7.916], [4.153, 4.334, 8.37], [1.661, 4.401, 11.144], [5.995, 3.208, 6.361], [0.04, 7.7, 5.906], [4.352, 5.691, 7.511], [9.692, 8.705, 13.66], [9.086, 0.807, 13.953], [7.597, 3.036, 6.256], [9.241, 5.176, 6.017], [2.972, 10.253, 9.457], [0.052, 4.044, 10.999], [7.102, 8.151, 10.506], [9.753, 3.099, 7.727], [8.268, 9.18, 9.95], [5.626, 4.54, 5.496], [3.855, 8.33, 7.811], [4.02, 8.399, 6.181], [4.667, 7.1, 5.445], [5.421, 1.825, 5.757], [1.115, 1.322, 7.937], [5.402, 8.911, 14.301], [2.792, 3.655, 7.772], [5.012, 0.698, 8.107], [2.661, 8.774, 8.833], [3.067, 4.83, 5.377], [4.136, 3.757, 12.001], [8.626, 5.834, 9.072], [5.91, 0.789, 19.833], [5.906, 5.313, 19.769], [2.451, 1.779, 23.46], [6.236, 5.215, 12.024], [4.051, 1.154, 18.974], [10.449, 8.418, 18.603], [7.7, 8.176, 23.033], [2.449, 5.59, 21.938], [0.7, 8.177, 23.036], [0.7, 2.926, 23.035], [7.701, 6.703, 21.645], [2.503, 0.127, 17.573], [0.7, 9.428, 21.451], [0.377, 2.046, 18.31], [0.701, 1.455, 21.646], [5.951, 7.031, 23.459], [0.701, 4.178, 21.453], [0.468, 3.337, 16.791], [9.448, 9.47, 23.407], [2.853, 2.825, 19.511], [5.262, 7.883, 16.608], [3.54, 0.964, 14.411], [9.449, 1.779, 23.459], [1.7, 2.14, 15.864], [4.201, 8.176, 23.036], [7.699, 1.454, 21.645], [7.746, 1.297, 19.231], [5.949, 5.59, 21.937], [6.23, 3.146, 10.396], [1.396, 4.551, 15.092], [4.518, 3.688, 14.722], [0.774, 5.182, 17.631], [2.45, 7.03, 23.462], [6.535, 1.189, 15.373], [5.949, 0.341, 21.935], [9.45, 7.029, 23.461], [6.569, 5.037, 17.226], [2.178, 7.39, 17.772], [4.198, 4.176, 21.454], [0.666, -0.041, 18.683], [7.7, 9.427, 21.45], [2.282, 6.025, 16.272], [4.198, 9.426, 21.452], [3.598, 4.969, 17.324], [2.448, 9.471, 23.41], [2.449, 0.341, 21.936], [0.7, 6.704, 21.646], [9.45, 0.341, 21.934], [5.95, 1.78, 23.46], [5.949, 4.222, 23.412], [7.899, 8.634, 16.08], [9.531, 5.659, 19.782], [7.7, 2.926, 23.036], [4.2, 1.454, 21.646], [6.678, 6.04, 14.495], [4.2, 6.703, 21.649], [7.698, 4.177, 21.452], [2.447, 4.221, 23.412], [7.73, 5.039, 18.949], [9.45, 5.59, 21.937], [9.778, 8.234, 16.682], [4.945, 2.787, 18.172], [8.121, 3.156, 18.749], [6.951, 6.702, 16.242], [4.049, 4.393, 19.253], [9.449, 4.219, 23.409], [2.285, 0.305, 19.874], [2.066, 0.2, 15.586], [5.95, 9.472, 23.409], [0.786, 6.535, 19.161], [6.351, 10.019, 16.311], [4.2, 2.926, 23.037], [7.664, 6.316, 12.82], [1.016, 2.768, 20.037], [4.953, 10.264, 17.665], [2.675, 0.378, 12.698], [2.689, 2.993, 14.379], [9.474, 0.465, 19.8], [2.44, 5.616, 19.839], [1.075, -0.068, 13.767], [3.531, 8.842, 17.632], [5.249, 1.94, 14.188], [9.582, 6.128, 13.466], [8.511, 2.112, 12.655], [8.475, 1.463, 15.736], [8.687, 6.543, 17.363], [3.786, 6.556, 14.922], [7.817, 0.466, 17.443], [9.412, 3.206, 15.614], [10.147, 4.394, 14.133], [2.184, 2.243, 12.477], [10.637, 10.097, 16.594], [5.218, 8.494, 12.237], [4.838, 5.389, 13.565], [5.11, 3.894, 16.542], [6.505, 2.069, 12.744]]}, "run_times": ["melt and quench of 2 cells with the learned potential PET-MAD, 64 runs (168 atoms): 2,048 to 5,435 s each on 4 vCPUs (AMD EPYC, Intel Xeon).", "r²SCAN relaxation, 128 runs (168 atoms): 111 to 1,016 s each on 16 vCPUs (AMD EPYC, Intel Xeon).", "HSE06 single point, 4 runs (168 atoms): 385 to 671 s each on 16 vCPUs (AMD EPYC, Intel Xeon)."]}